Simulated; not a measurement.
{"formula": "YZnGe", "space_group": "P-6m2", "property": "optical response and colour of a metal", "method": {"name": "r²SCAN", "program": "dft", "known_error": "In our tests on 21 metals, its reflectance near 633 nm missed the measured one by 4 percentage points in the median, but by 19 to 28 in copper, TiN and AuAl₂, and in an earlier test by 38 in VN."}, "notes": ["The spectrum is that of independent particles, without local fields or spin–orbit coupling. The free electrons' damping isn't calculated, but taken as 0.1 eV. The transitions between bands are smeared by 0.1 eV, and their lifetimes, which would smooth peaks and dips, are left out.", "A reflectance is a flat surface's at normal incidence, and the colour is that of its mirror reflection in daylight. They and ε are means over polarisations. The film is free-standing and has that mean ε, and the sunlight is AM1.5G. The sphere is far smaller than the wavelength, and a value for a range is a mean over photon energy. The dip is the lowest clear local minimum from 390 to 750 nm, and its place is only rough.", "The lowest plasmon is taken as the first energy at which ε₁ rises through zero with an ε₂ under 2, or under 5 if that zero is sharp. The strongest peak of energy loss can lie far higher."], "caution": "The crystal's structure or ground state is in some doubt; see the notes after the results.", "values": {"unscreened_plasma_energy_of_free_electrons_eV": 4.35, "least_unscreened_plasma_energy_over_polarisations_eV": 3.92, "polarisation_of_plasmon_and_onset": "across c", "lowest_plasmon_eV": 0.92, "interband_onset_eV": 1.01, "width_of_clear_window_above_plasmon_eV": 0.08, "reflectance_percent": {"450 nm": 42, "550 nm": 48, "633 nm": 52, "650 nm": 51}, "permittivity_at_633_nm": {"ε1": 7.0, "ε2": 19}, "dip_in_reflectance": {"wavelength_nm": 400, "reflectance_percent": 41}, "interband_ε2": {"0.5 eV": 0.02, "0.75 eV": 1.4, "1 eV": 4.5, "1.25 eV": 11, "1.5 eV": 13, "2 eV": 18, "3 eV": 12, "5 eV": 10}, "colour_CIELAB": {"L*": 75, "a*": 0, "b*": 6, "C*": 6}, "sunlight_absorbed_by_an_opaque_piece_percent": 53, "daylight_through_a_10_nm_film_percent": 25, "width_of_hyperbolic_range_eV": 0.0, "absorption_of_a_small_sphere_in_water_um2_per_um3": {"400 to 700 nm": 13, "700 to 1350 nm": 5.0}, "mean_interband_ε2_from_800_to_2500_nm": 6.2}, "structure": {"cell": {"a": 4.143, "c": 4.085}, "sites": [["Y", "1a", 0, 0, 0], ["Zn", "1d", "1/3", "2/3", 0.5], ["Ge", "1f", "2/3", "1/3", 0.5]], "relaxed_in": "r²SCAN", "starting_structure": "a calculated one from the Alexandria database"}, "ground_state": {"method": "r²SCAN", "program": "dft", "energy_above_hull_meV_per_atom": 25, "magnetic_order": "none"}, "notes_on_the_results": {"notes": ["The free electrons' plasma energy is 4.35 eV (4.6 across c and 3.9 along c). The plasmon is given for light polarised across c, where the crystal conducts best. With the transitions between bands, the lowest plasmon lies at 0.92 eV, where that polarisation's ε₁ rises through zero and ε₂, with the free electrons' part, is 2.7. With such a loss a zero counts only if its width is under a fifth of its energy, and this one's width is 0.07 eV, which depends on the assumed damping. By axis, the lowest plasmons are: 0.92 eV across c and none under 8 eV (a zero at 0.79 eV is too damped) along c.", "Up to 8 eV, the mean ε₂ of the transitions between bands has local peaks of 21 at 1.9 eV and 16 at 3.9 eV. For light polarised across c, the ε₂ of the transitions between bands first reaches 1 at 1.01 eV. It stays under 1 from the plasmon up to 1.01 eV, which is a clear window of 0.08 eV, less than the transitions are smeared by.", "At 633 nm, by axis, ε is 0.42 + 24i across c and 20 + 11i along c. Depending on the polarisation, it reflects 56% across c and 44% along c, a contrast of 12 points.", "Between 0.5 and 5 eV, a small sphere of it in water absorbs with its most prominent peak at 0.88 eV, where its cross-section for each volume is 22 μm² per μm³ and ε is −3.3 + 3.1i for the polarisation that absorbs most. By 5 eV that cross-section has risen further, to 51. The sphere's plasmon needs ε₁ near −3.5 and a small ε₂.", "From 3.97 eV to 4.58 eV, ε₁ is negative for one polarisation and positive for another, and that is the widest of several such stretches. But to count as hyperbolic it has to be larger in size than ε₂ in both, and no such range is 0.05 eV wide. Within that stretch it comes nearest at 4.40 eV, where ε is −2.2 + 14i across c and 1.4 + 10i along c.", "The remaining notes are on the crystal's structure and ground state.", "The crystal lies 25 meV per atom above another structure of this formula, one from the Materials Project in space group P6_3/mmc."]}, "run_times": {"this_property": ["r²SCAN single point with independent-particle optics (3 atoms, 11×11×11 k-mesh, 43 bands, k·p interpolation between the k-points): 26 s on 4 vCPUs (AMD EPYC)."]}}